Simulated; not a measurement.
{"material": "amorphous La₂Si₂O₇ on monolayer WSe₂", "family": "amorphous insulators on monolayer channels", "design": {"channel": "WSe2", "host": "Si", "guest": "La", "share": 0.5, "nitrogen": 0}, "what": "one cell of amorphous La₂Si₂O₇", "formula": "La18O63Si18", "method": "Quenched from the melt with the learned potential PET-MAD, which also gave the vibrations, and relaxed with its cell in r²SCAN (our DFT code). The gap with vibrations is from one snapshot, so its difference from the gap at rest is noisy. A gap is at Γ. It passes over one filled level for every 20 anions, and up to as many empty ones that are spread over fewer than ten atoms. The optical permittivity is from r²SCAN in VASP.", "check_against_measurements": {"summary": "This method failed its check, against 20 barriers for holes by photoemission on MoS₂ and WS₂ of one or more layers. A change of insulator was 1.31 eV off (root mean square), where 0.5 was allowed and predicting no change gives 1.28. The values were 1.0 eV off, and the worst, one each of TiO₂ and ZnO, 2.5 eV. Three changes of channel on silica were 0.95 eV off, against 0.57. Six conduction edges by internal photoemission were from 0.4 eV too low to 1.4 eV too high. These figures are from before hydrogen was tethered to the anions in the melt. The channel's gap, which the barrier for electrons subtracts, is unchecked, as are the density, the permittivity and the bonds.", "properties": {}}, "caveats": ["By our own rule, a cell is partly crystallised if its cations' strongest Bragg peak is over half a perfect crystal's. Glassy ones have 0.15 to 0.4 of it, and some lie between.", "The hybrid's gaps of these glasses can miss those of real films by about 2 eV either way. Silica's is 9.9 eV against a measured 8.9 (Afanas'ev and Stesmans, 2000)."], "quench_ps": 13.8, "partly_crystallised": false, "density_g_cm3": 4.428, "optical_permittivity_zz": 3.145, "gap_ev": {"r2scan": 4.515, "hse06": 5.571, "dielectric_dependent_pbe0": 6.921, "dielectric_dependent_pbe0_with_vibrations": 7.013}, "cations": {"La": {"anions_around": 7.278, "median_bond_angstrom": 2.505}, "Si": {"anions_around": 4.0, "median_bond_angstrom": 1.633}}, "largest_force_left_ev_angstrom": 0.044, "structure_from_learned_potential": {"lattice_angstrom": [[11.44, 0.0, 0.0], [0.0, 11.44, 0.0], [0.0, 0.0, 11.44]], "sites_fractional": [["La", 0.6504, 0.834, 0.6223], ["O", 0.2633, 0.4297, 0.4471], ["O", 0.3821, 0.1787, 0.0919], ["Si", 0.2249, 0.1655, 0.6263], ["La", 0.2099, 0.8621, 0.5216], ["Si", 0.6498, 0.0507, 0.1634], ["Si", 0.3649, 0.3376, 0.492], ["La", 0.9158, 0.457, 0.8796], ["O", 0.9411, 0.8264, 0.1315], ["O", 0.3937, 0.8234, 0.3724], ["O", 0.2373, 0.9454, 0.1491], ["Si", 0.4875, 0.1764, 0.9986], ["O", 0.8704, 0.3754, 0.4352], ["O", 0.4314, 0.1156, 0.8831], ["O", 0.3107, 0.5408, 0.6932], ["Si", 0.7459, 0.132, 0.5336], ["Si", 0.5716, 0.4444, 0.6286], ["O", 0.8828, 0.948, 0.95], ["La", 0.2586, 0.5388, 0.9121], ["Si", 0.0845, 0.3161, 0.0827], ["O", 0.8905, 0.8769, 0.7334], ["O", 0.9647, 0.2318, 0.8203], ["O", 0.1387, 0.3799, 0.8085], ["O", 0.5263, 0.9574, 0.5344], ["Si", 0.8346, 0.3723, 0.5711], ["La", 0.0115, 0.1986, 0.3794], ["O", 0.5933, 0.7082, 0.4643], ["O", 0.054, 0.7455, 0.6448], ["Si", 0.9469, 0.8331, 0.6113], ["La", 0.1054, 0.5362, 0.6324], ["La", 0.3268, 0.3681, 0.1941], ["O", 0.9574, 0.3705, 0.0634], ["O", 0.1238, 0.2147, 0.9803], ["O", 0.3937, 0.5441, 0.0664], ["La", 0.0232, 0.6136, 0.1586], ["La", 0.6344, 0.3269, 0.342], ["O", 0.7864, 0.0082, 0.1537], ["La", 0.2638, 0.0316, 0.9702], ["O", 0.6167, 0.1855, 0.5095], ["O", 0.4855, 0.4107, 0.5212], ["La", 0.7741, 0.608, 0.3954], ["O", 0.5435, 0.5761, 0.6733], ["O", 0.2786, 0.894, 0.8065], ["O", 0.4041, 0.8588, 0.9873], ["O", 0.1716, 0.6954, 0.0279], ["Si", 0.1021, 0.2496, 0.8389], ["Si", 0.626, 0.3196, 0.8527], ["O", 0.7314, 0.7894, 0.2877], ["O", 0.0782, 0.5937, 0.8171], ["O", 0.0408, 0.0344, 0.2629], ["O", 0.7156, 0.4925, 0.2471], ["O", 0.6038, 0.1039, 0.0407], ["Si", 0.2644, 0.5663, 0.3926], ["O", 0.5721, 0.9331, 0.199], ["O", 0.7157, 0.8175, 0.0597], ["Si", 0.6406, 0.8043, 0.1825], ["La", 0.842, 0.0761, 0.8006], ["O", 0.4115, 0.6998, 0.8155], ["O", 0.1767, 0.4219, 0.0564], ["O", 0.8183, 0.2355, 0.6102], ["O", 0.6728, 0.1915, 0.8214], ["O", 0.399, 0.2556, 0.3841], ["O", 0.1845, 0.1556, 0.7669], ["O", 0.0106, 0.9325, 0.5304], ["O", 0.3025, 0.0514, 0.6001], ["O", 0.117, 0.2043, 0.5474], ["Si", 0.4055, 0.8435, 0.8467], ["O", 0.4043, 0.5988, 0.387], ["La", 0.0203, 0.7689, 0.8889], ["La", 0.9154, 0.8783, 0.3387], ["O", 0.5455, 0.7035, 0.1703], ["La", 0.5984, 0.5176, 0.083], ["O", 0.5511, 0.3534, 0.7332], ["La", 0.4516, 0.038, 0.3718], ["O", 0.1963, 0.6471, 0.4819], ["O", 0.1338, 0.8354, 0.3229], ["O", 0.7278, 0.0303, 0.6327], ["Si", 0.4124, 0.6347, 0.6885], ["O", 0.2189, 0.5616, 0.261], ["O", 0.1168, 0.2723, 0.2129], ["Si", 0.165, 0.9642, 0.2694], ["O", 0.3266, 0.2715, 0.6123], ["O", 0.9442, 0.664, 0.3282], ["O", 0.2444, 0.0279, 0.3687], ["O", 0.621, 0.1388, 0.2666], ["O", 0.8395, 0.7779, 0.5335], ["O", 0.7081, 0.4256, 0.8914], ["O", 0.9125, 0.4486, 0.6581], ["La", 0.503, 0.0956, 0.6869], ["O", 0.8273, 0.0983, 0.4244], ["O", 0.7013, 0.4396, 0.5701], ["La", 0.3364, 0.7406, 0.1514], ["O", 0.5289, 0.3092, 0.9591], ["O", 0.4038, 0.7315, 0.5832], ["Si", 0.8361, 0.8968, 0.0708], ["O", 0.5202, 0.377, 0.1969], ["O", 0.5176, 0.8988, 0.7766], ["Si", 0.4561, 0.72, 0.444], ["O", 0.9137, 0.6276, 0.9811]]}, "structure_after_r2scan": {"lattice_angstrom": [[11.297, 0.241, 0.212], [0.241, 11.422, 0.022], [0.212, 0.022, 11.674]], "sites_fractional": [["La", 0.6474, 0.8314, 0.621], ["O", 0.2654, 0.4344, 0.4499], ["O", 0.3769, 0.1826, 0.093], ["Si", 0.2238, 0.1676, 0.627], ["La", 0.2038, 0.8643, 0.5185], ["Si", 0.6469, 0.0501, 0.1633], ["Si", 0.3678, 0.3401, 0.4965], ["La", 0.9165, 0.4653, 0.877], ["O", 0.9501, 0.8282, 0.1311], ["O", 0.3944, 0.8279, 0.3787], ["O", 0.2461, 0.9444, 0.1567], ["Si", 0.4851, 0.1783, 0.9987], ["O", 0.8829, 0.3742, 0.4404], ["O", 0.4322, 0.1142, 0.8889], ["O", 0.3142, 0.5345, 0.6901], ["Si", 0.7469, 0.1357, 0.5397], ["Si", 0.5718, 0.4444, 0.6286], ["O", 0.8978, 0.9507, 0.9492], ["La", 0.265, 0.5277, 0.91], ["Si", 0.0838, 0.3189, 0.083], ["O", 0.8794, 0.8712, 0.7327], ["O", 0.9605, 0.2318, 0.827], ["O", 0.1332, 0.379, 0.8159], ["O", 0.534, 0.9619, 0.5323], ["Si", 0.8411, 0.3713, 0.5736], ["La", 0.0174, 0.1923, 0.3843], ["O", 0.5948, 0.7067, 0.4657], ["O", 0.0564, 0.7488, 0.6454], ["Si", 0.9415, 0.8314, 0.6109], ["La", 0.1104, 0.5345, 0.6311], ["La", 0.3257, 0.3657, 0.199], ["O", 0.9587, 0.3845, 0.0608], ["O", 0.121, 0.2153, 0.9812], ["O", 0.3995, 0.5418, 0.0631], ["La", 0.0239, 0.6122, 0.1456], ["La", 0.637, 0.318, 0.3446], ["O", 0.788, 0.0098, 0.1514], ["La", 0.2615, 0.0351, 0.9826], ["O", 0.6162, 0.1954, 0.5218], ["O", 0.4861, 0.4123, 0.5255], ["La", 0.7782, 0.6018, 0.391], ["O", 0.5442, 0.5789, 0.6717], ["O", 0.2539, 0.894, 0.8226], ["O", 0.4, 0.8542, 0.9808], ["O", 0.1789, 0.6887, 0.0203], ["Si", 0.0987, 0.2479, 0.8421], ["Si", 0.6227, 0.3207, 0.8523], ["O", 0.731, 0.7843, 0.2805], ["O", 0.0885, 0.5946, 0.8117], ["O", 0.035, 0.0318, 0.2599], ["O", 0.7148, 0.4847, 0.254], ["O", 0.6046, 0.1097, 0.0446], ["Si", 0.2669, 0.57, 0.3913], ["O", 0.5706, 0.9321, 0.1929], ["O", 0.7273, 0.8221, 0.056], ["Si", 0.6458, 0.8031, 0.1746], ["La", 0.8434, 0.0758, 0.798], ["O", 0.3949, 0.6989, 0.8093], ["O", 0.1818, 0.4188, 0.0599], ["O", 0.8231, 0.2345, 0.613], ["O", 0.6695, 0.1899, 0.822], ["O", 0.4034, 0.2563, 0.3904], ["O", 0.1858, 0.1556, 0.7668], ["O", 0.9999, 0.9332, 0.5302], ["O", 0.3036, 0.0513, 0.5953], ["O", 0.114, 0.21, 0.5543], ["Si", 0.3885, 0.8415, 0.844], ["O", 0.408, 0.6016, 0.3859], ["La", 0.0367, 0.7742, 0.8768], ["La", 0.9137, 0.8738, 0.3355], ["O", 0.5535, 0.7028, 0.158], ["La", 0.6023, 0.5068, 0.0879], ["O", 0.5496, 0.3587, 0.7361], ["La", 0.4469, 0.036, 0.3773], ["O", 0.1931, 0.6508, 0.4802], ["O", 0.1361, 0.8368, 0.3266], ["O", 0.7278, 0.0316, 0.6343], ["Si", 0.4074, 0.6343, 0.6852], ["O", 0.226, 0.5629, 0.262], ["O", 0.1098, 0.272, 0.2105], ["Si", 0.1639, 0.9646, 0.2719], ["O", 0.3253, 0.2727, 0.6139], ["O", 0.9466, 0.6615, 0.3188], ["O", 0.2311, 0.0359, 0.3696], ["O", 0.6142, 0.1318, 0.2707], ["O", 0.8413, 0.7714, 0.5336], ["O", 0.7066, 0.4215, 0.8919], ["O", 0.9152, 0.4479, 0.6581], ["La", 0.5001, 0.0983, 0.6888], ["O", 0.8248, 0.1066, 0.4247], ["O", 0.7045, 0.4389, 0.5705], ["La", 0.3392, 0.7344, 0.1424], ["O", 0.5211, 0.3116, 0.9575], ["O", 0.3962, 0.7304, 0.5812], ["Si", 0.8459, 0.9002, 0.0683], ["O", 0.522, 0.3695, 0.2004], ["O", 0.496, 0.8969, 0.7664], ["Si", 0.4565, 0.7199, 0.4452], ["O", 0.9202, 0.6346, 0.9746]]}, "run_times": ["r²SCAN and HSE06 on the channel in our DFT code, 2 runs (3 to 12 atoms): 24 to 45 s each on 16 vCPUs (AMD EPYC, Intel Xeon).", "melt, quench and vibrations of the glass with PET-MAD, 6 runs (99 atoms): 2,179 to 2,580 s each on 4 vCPUs (AMD EPYC).", "r²SCAN relaxation of the glass in our DFT code, 6 runs (99 atoms): 121 to 336 s each on 16 vCPUs (AMD EPYC, Intel Xeon).", "levels of the glass in our DFT code, once with HSE06 and twice with dielectric-dependent PBE0, 6 runs (99 atoms): 197 to 767 s each on 16 vCPUs (AMD EPYC, Intel Xeon).", "melt and quench of the film with PET-MAD, 16 runs (133 atoms): 1,903 to 3,085 s each on 4 vCPUs (AMD EPYC).", "relaxation of the sheet on the film with PET-MAD and D3, 16 runs (169 atoms): 377 to 664 s each on 4 vCPUs (AMD EPYC).", "r²SCAN+rVV10 relaxation of the stack in our DFT code, 16 runs (169 atoms): 89 to 166 s each on 16 vCPUs (AMD EPYC, Intel Xeon)."]}